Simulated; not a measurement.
{"material": "amorphous LaTaO₄ on monolayer MoSe₂", "family": "amorphous insulators on monolayer channels", "design": {"channel": "MoSe2", "host": "La", "guest": "Ta", "share": 0.5, "nitrogen": 0}, "what": "one cell of amorphous LaTaO₄", "formula": "La16Ta16O64", "method": "Quenched from the melt with the learned potential PET-MAD, which also gave the vibrations, and relaxed with its cell in r²SCAN (our DFT code). The gap with vibrations is from one snapshot, so its difference from the gap at rest is noisy. A gap is at Γ. It passes over one filled level for every 20 anions, and up to as many empty ones that are spread over fewer than ten atoms. The optical permittivity is from r²SCAN in VASP.", "check_against_measurements": {"summary": "This method failed its check, against 20 barriers for holes by photoemission on MoS₂ and WS₂ of one or more layers. A change of insulator was 1.31 eV off (root mean square), where 0.5 was allowed and predicting no change gives 1.28. The values were 1.0 eV off, and the worst, one each of TiO₂ and ZnO, 2.5 eV. Three changes of channel on silica were 0.95 eV off, against 0.57. Six conduction edges by internal photoemission were from 0.4 eV too low to 1.4 eV too high. These figures are from before hydrogen was tethered to the anions in the melt. The channel's gap, which the barrier for electrons subtracts, is unchecked, as are the density, the permittivity and the bonds.", "properties": {}}, "caveats": ["By our own rule, a cell is partly crystallised if its cations' strongest Bragg peak is over half a perfect crystal's. Glassy ones have 0.15 to 0.4 of it, and some lie between.", "The hybrid's gaps of these glasses can miss those of real films by about 2 eV either way. Silica's is 9.9 eV against a measured 8.9 (Afanas'ev and Stesmans, 2000)."], "quench_ps": 13.8, "partly_crystallised": false, "density_g_cm3": 7.252, "optical_permittivity_zz": 4.152, "gap_ev": {"r2scan": 4.218, "hse06": 5.319, "dielectric_dependent_pbe0": 6.003, "dielectric_dependent_pbe0_with_vibrations": 5.765}, "cations": {"La": {"anions_around": 7.875, "median_bond_angstrom": 2.513}, "Ta": {"anions_around": 6.0, "median_bond_angstrom": 1.987}}, "largest_force_left_ev_angstrom": 0.031, "structure_from_learned_potential": {"lattice_angstrom": [[11.319, 0.0, 0.0], [0.0, 11.319, 0.0], [0.0, 0.0, 11.319]], "sites_fractional": [["La", 0.2836, 0.4887, 0.286], ["O", 0.2891, 0.5117, 0.7824], ["La", 0.9317, 0.7264, 0.863], ["O", 0.7483, 0.7517, 0.4088], ["O", 0.8621, 0.2075, 0.1405], ["O", 0.3276, 0.3123, 0.3924], ["La", 0.1258, 0.8188, 0.309], ["La", 0.4882, 0.6001, 0.7158], ["Ta", 0.403, 0.9922, 0.5765], ["La", 0.9734, 0.3879, 0.4762], ["Ta", 0.9438, 0.5788, 0.1755], ["Ta", 0.7937, 0.3594, 0.1988], ["Ta", 0.9582, 0.0522, 0.4824], ["O", 0.8394, 0.756, 0.6738], ["O", 0.8472, 0.5513, 0.8208], ["O", 0.9484, 0.702, 0.2885], ["O", 0.8829, 0.1774, 0.4096], ["O", 0.8657, 0.9802, 0.0627], ["La", 0.1961, 0.6213, 0.5666], ["O", 0.1471, 0.4804, 0.4279], ["O", 0.2769, 0.6864, 0.3679], ["O", 0.8684, 0.5699, 0.4977], ["O", 0.6631, 0.5183, 0.6258], ["O", 0.1091, 0.5412, 0.1549], ["O", 0.9034, 0.6913, 0.0583], ["O", 0.4561, 0.9173, 0.0589], ["La", 0.6614, 0.5572, 0.4162], ["O", 0.3211, 0.1291, 0.5397], ["O", 0.5255, 0.2779, 0.5639], ["Ta", 0.1577, 0.4075, 0.7811], ["O", 0.0354, 0.2672, 0.812], ["O", 0.9097, 0.9642, 0.3022], ["O", 0.1055, 0.012, 0.4205], ["O", 0.5653, 0.0066, 0.5665], ["O", 0.7687, 0.1303, 0.6231], ["La", 0.6593, 0.1713, 0.4466], ["O", 0.2563, 0.3075, 0.1678], ["O", 0.117, 0.4684, 0.9298], ["O", 0.7153, 0.3499, 0.3498], ["O", 0.3446, 0.8164, 0.9227], ["Ta", 0.3699, 0.3209, 0.55], ["O", 0.2214, 0.7662, 0.1112], ["O", 0.511, 0.6994, 0.4846], ["O", 0.481, 0.6241, 0.2601], ["La", 0.756, 0.8315, 0.2062], ["O", 0.3302, 0.9166, 0.2474], ["O", 0.115, 0.9184, 0.7058], ["La", 0.2698, 0.6057, 0.9806], ["O", 0.3804, 0.4849, 0.554], ["O", 0.9467, 0.4184, 0.2748], ["Ta", 0.8772, 0.2001, 0.7348], ["O", 0.6682, 0.3417, 0.0956], ["O", 0.5077, 0.1668, 0.0646], ["O", 0.6516, 0.7555, 0.0307], ["O", 0.3171, 0.0892, 0.1179], ["O", 0.6257, 0.9637, 0.8953], ["O", 0.6602, 0.0326, 0.1826], ["La", 0.6042, 0.534, 0.0441], ["O", 0.8629, 0.9267, 0.5286], ["O", 0.3175, 0.7427, 0.6856], ["O", 0.0689, 0.1797, 0.216], ["O", 0.1057, 0.9618, 0.1474], ["Ta", 0.3651, 0.2615, 0.0485], ["O", 0.5482, 0.8697, 0.283], ["Ta", 0.8809, 0.7349, 0.5123], ["Ta", 0.5359, 0.8192, 0.9299], ["Ta", 0.2753, 0.9167, 0.0648], ["O", 0.7732, 0.2863, 0.8402], ["La", 0.7117, 0.1323, 0.9963], ["O", 0.3524, 0.8804, 0.4731], ["O", 0.0706, 0.482, 0.6675], ["La", 0.1749, 0.1128, 0.7603], ["O", 0.6107, 0.4657, 0.8449], ["La", 0.0576, 0.3281, 0.0692], ["La", 0.7154, 0.9374, 0.7029], ["O", 0.8463, 0.3508, 0.6406], ["O", 0.4162, 0.421, 0.0488], ["Ta", 0.4944, 0.022, 0.1963], ["O", 0.1335, 0.7158, 0.8508], ["O", 0.3499, 0.9767, 0.7324], ["O", 0.0097, 0.1442, 0.6164], ["O", 0.4722, 0.1149, 0.3305], ["O", 0.8585, 0.0617, 0.8239], ["O", 0.2641, 0.2547, 0.9189], ["Ta", 0.9651, 0.0507, 0.1746], ["O", 0.2517, 0.2982, 0.6759], ["O", 0.047, 0.7539, 0.5006], ["O", 0.7584, 0.5464, 0.2176], ["Ta", 0.7476, 0.4456, 0.7522], ["Ta", 0.2315, 0.8392, 0.7889], ["La", 0.2466, 0.1311, 0.3138], ["O", 0.5719, 0.7857, 0.7679], ["O", 0.4745, 0.6458, 0.9307], ["O", 0.888, 0.4432, 0.0668], ["O", 0.1931, 0.9729, 0.9237], ["Ta", 0.4361, 0.7588, 0.3535]]}, "structure_after_r2scan": {"lattice_angstrom": [[11.181, 0.076, -0.14], [0.076, 11.506, 0.003], [-0.14, 0.003, 10.933]], "sites_fractional": [["La", 0.3026, 0.4855, 0.2907], ["O", 0.2802, 0.5289, 0.7763], ["La", 0.9305, 0.5963, 0.8437], ["O", 0.7511, 0.7479, 0.4096], ["O", 0.8701, 0.2216, 0.138], ["O", 0.3833, 0.3081, 0.3865], ["La", 0.1248, 0.8285, 0.3121], ["La", 0.481, 0.6258, 0.6949], ["Ta", 0.4229, 0.0041, 0.5687], ["La", 0.9717, 0.3688, 0.4693], ["Ta", 0.9623, 0.5809, 0.1665], ["Ta", 0.7936, 0.3749, 0.1853], ["Ta", 0.9608, 0.0349, 0.5041], ["O", 0.8445, 0.7205, 0.6852], ["O", 0.743, 0.5104, 0.8402], ["O", 0.9455, 0.7047, 0.2763], ["O", 0.8833, 0.1409, 0.3868], ["O", 0.8595, 0.9981, 0.1014], ["La", 0.1894, 0.6023, 0.5655], ["O", 0.1578, 0.4467, 0.4333], ["O", 0.2761, 0.6866, 0.3696], ["O", 0.8743, 0.5581, 0.4901], ["O", 0.6443, 0.5168, 0.6069], ["O", 0.1296, 0.5607, 0.1608], ["O", 0.9153, 0.6772, 0.0333], ["O", 0.4498, 0.9326, 0.0541], ["La", 0.6606, 0.5611, 0.4018], ["O", 0.3339, 0.1477, 0.5531], ["O", 0.5569, 0.2887, 0.5917], ["Ta", 0.1723, 0.4086, 0.7902], ["O", 0.031, 0.269, 0.8213], ["O", 0.9276, 0.9419, 0.3272], ["O", 0.115, 0.0158, 0.4405], ["O", 0.5878, 0.0124, 0.5876], ["O", 0.8089, 0.1027, 0.6075], ["La", 0.6707, 0.1635, 0.4417], ["O", 0.2545, 0.3073, 0.1735], ["O", 0.1159, 0.4767, 0.9357], ["O", 0.729, 0.3462, 0.3431], ["O", 0.3321, 0.8286, 0.9162], ["Ta", 0.3965, 0.3263, 0.554], ["O", 0.1958, 0.7938, 0.1006], ["O", 0.5172, 0.7043, 0.4805], ["O", 0.4749, 0.6266, 0.252], ["La", 0.7683, 0.8338, 0.2036], ["O", 0.3314, 0.9097, 0.2496], ["O", 0.1063, 0.9464, 0.6842], ["La", 0.2581, 0.6332, 0.9794], ["O", 0.3902, 0.4887, 0.5382], ["O", 0.9515, 0.4313, 0.2652], ["Ta", 0.8829, 0.2039, 0.7367], ["O", 0.6725, 0.3463, 0.0714], ["O", 0.5098, 0.1737, 0.0822], ["O", 0.6414, 0.7545, 0.0358], ["O", 0.3215, 0.0959, 0.1322], ["O", 0.6335, 0.962, 0.91], ["O", 0.6591, 0.0537, 0.2237], ["La", 0.6026, 0.5353, 0.015], ["O", 0.8815, 0.9008, 0.5526], ["O", 0.2973, 0.7518, 0.6699], ["O", 0.0626, 0.2066, 0.259], ["O", 0.1059, 0.0015, 0.1689], ["Ta", 0.3702, 0.2711, 0.0567], ["O", 0.5532, 0.8629, 0.2687], ["Ta", 0.8845, 0.7197, 0.5177], ["Ta", 0.5304, 0.8271, 0.9297], ["Ta", 0.267, 0.9353, 0.061], ["O", 0.7391, 0.2611, 0.8231], ["La", 0.7134, 0.1341, 0.0026], ["O", 0.3698, 0.885, 0.4747], ["O", 0.057, 0.4757, 0.6844], ["La", 0.1924, 0.1254, 0.7404], ["O", 0.5276, 0.4261, 0.8034], ["La", 0.0594, 0.3127, 0.0664], ["La", 0.7429, 0.9255, 0.7224], ["O", 0.8227, 0.3369, 0.6315], ["O", 0.4183, 0.426, 0.0686], ["Ta", 0.4944, 0.0195, 0.2098], ["O", 0.1171, 0.729, 0.8331], ["O", 0.3524, 0.9768, 0.7202], ["O", 0.0182, 0.1714, 0.6055], ["O", 0.4691, 0.0816, 0.3683], ["O", 0.8637, 0.073, 0.8371], ["O", 0.2651, 0.273, 0.9171], ["Ta", 0.9571, 0.0722, 0.2202], ["O", 0.264, 0.3185, 0.6707], ["O", 0.0515, 0.7398, 0.5018], ["O", 0.751, 0.5442, 0.1959], ["Ta", 0.6738, 0.4028, 0.7304], ["Ta", 0.2125, 0.8498, 0.7733], ["La", 0.2448, 0.1396, 0.3282], ["O", 0.5735, 0.7986, 0.7639], ["O", 0.4653, 0.6568, 0.9171], ["O", 0.9045, 0.4463, 0.0469], ["O", 0.1897, 0.9952, 0.9157], ["Ta", 0.4322, 0.7625, 0.3465]]}, "run_times": ["r²SCAN and HSE06 on the channel in our DFT code, 2 runs (3 to 12 atoms): 10 to 58 s each on 16 vCPUs (AMD EPYC).", "melt, quench and vibrations of the glass with PET-MAD, 6 runs (96 atoms): 707 to 2,110 s each on 4 vCPUs (AMD EPYC, Intel Xeon).", "r²SCAN relaxation of the glass in our DFT code, 6 runs (96 atoms): 249 to 568 s each on 16 vCPUs (AMD EPYC).", "levels of the glass in our DFT code, once with HSE06 and twice with dielectric-dependent PBE0, 6 runs (96 atoms): 239 to 573 s each on 16 vCPUs (AMD EPYC, Intel Xeon).", "melt and quench of the film with PET-MAD, 16 runs (126 atoms): 955 to 2,095 s each on 4 vCPUs (AMD EPYC, Intel Xeon).", "relaxation of the sheet on the film with PET-MAD and D3, 16 runs (162 atoms): 455 to 770 s each on 4 vCPUs (AMD EPYC).", "r²SCAN+rVV10 relaxation of the stack in our DFT code, 15 runs (162 atoms): 79 to 463 s each on 16 vCPUs (AMD EPYC, Intel Xeon).", "r²SCAN+rVV10 relaxation of the stack in our DFT code, with no result as it stopped with an error, 2 runs: 568 to 605 s each on 16 vCPUs (AMD EPYC)."]}